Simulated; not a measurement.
{"formula": "Ba3SrO4", "space_group": "Cmmm", "property": "point defect", "of": {"defect": "Ba on Sr's site"}, "method": {"name": "DD-RSH-CAM supercell at one k-point, with the atoms held where r²SCAN left them after a search in PBEsol, and corrected for its size", "program": "VASP 6.6.1, with our DFT code for the band gap and the permittivities, and pydefect 0.10.1 for the correction"}, "notes": ["Charges from +2 to −2 were calculated, in a supercell of 48 atoms whose images lie 10.2 Å apart. There, at one mean-value k-point, away from Γ, VASP relaxed 19 defect structures with PBEsol, and then, with r²SCAN, the best at each charge that the defect held. A relaxation stops, often at its first step in the second functional, once it is predicted to gain under 4 meV more in the first or 8 meV in the second, and that gain is counted. One that runs out of steps may have up to 50 meV left. The size correction (after Kumagai and Oba) uses a static permittivity of 49 to 64 by axis.", "An electron that might trap itself beside it wasn't sought. Only the nearest neighbours are listed, so longer bonds may be left out.", "In our tests on nine oxides of Zn, Cd or main-group metals, DD-RSH-CAM's gap was always wider than the measured one, by 0.7 eV on average. So this gap may be too wide, and levels may lie nearer one edge or both than is given.", "The remaining notes are on the crystal's structure and ground state.", "The gap in r²SCAN is typically 20 to 30% too narrow, by our tests."], "caution": "Some of these results are doubtful; see the notes after them.", "structure": {"cell": {"a": 7.719, "b": 10.903, "c": 3.853}, "sites": [["Ba", "2a", 0, 0, 0], ["Ba", "4f", 0.25, 0.25, 0.5], ["Sr", "2b", 0.5, 0, 0], ["O", "4h", 0.2595, 0, 0.5], ["O", "4i", 0, 0.2559, 0]], "relaxed_in": "r²SCAN", "starting_structure": "a calculated one from the Alexandria database"}, "values": {"host_band_gap_eV": 4.72, "stable_charges": [1, 0], "transition_levels": [{"charges": "+1/0", "above_valence_band_eV": 0.92, "below_conduction_band_eV": 3.8}]}, "ground_state": {"method": "r²SCAN", "program": "our DFT code", "energy_above_hull_meV_per_atom": 24, "magnetic_order": "none"}, "notes_on_the_results": {"notes": ["VASP then ran DD-RSH-CAM on three of the defect's structures and on the perfect cell, with the atoms held. Those are the states that were stable in r²SCAN or might become so, and the hybrid hasn't tested any other charge. The valence-band top is the perfect cell's highest level, moved by r²SCAN's step from its k-point to the true top, and the gap of 4.7 eV is DD-RSH-CAM's by our DFT code. DD-RSH-CAM's share of exact exchange falls from 100% at short range to 26% at long range, which is the inverse of the crystal's electronic permittivity, and is half way between at 0.4 Å.", "As the Fermi level rises through the gap, the defect's charge goes from +1 to 0. (+1/0) lies 0.92 eV above the valence-band top and 3.80 eV below the conduction-band bottom. No negative state was found to be stable in the gap.", "Counting from the valence-band top, the study from r²SCAN's energies, in HSE06's gap of 3.4 eV, has (+1/0) at 0.19 eV. That puts (+1/0) 3.21 eV below HSE06's conduction-band bottom. That study's energy at a charge of +1 isn't plain r²SCAN's, whose self-interaction tends to spread a carrier. The trapped hole's energy is taken from its orbital, as calculated in the same structure without that carrier.", "At a charge of 0, it has 6 O at 2.75 to 2.78 Å, where Sr had 6 O at 2.67 Å. At a charge of +1, with one unpaired electron and 79% of the atoms' spin on one O, it has 6 O at 2.71 to 2.94 Å, where Sr had 6 O at 2.67 Å.", "At a charge of +1, DD-RSH-CAM leaves a force of 0.8 eV/Å, net of any in the perfect cell, on an atom, so that state might gain up to some tenths of an eV by relaxing."], "on_the_method": {"known_error": "This sort of defect wasn't checked systematically, but donors' levels deeper than 0.1 eV were 0.4 eV from measured ones on average, and anion vacancies' 0.2 eV."}}, "run_times": {"this_property": ["Our DFT code, r²SCAN DFPT permittivity and Born charges with their ground state (8 atoms, 96 k-points, further k-points of its own for the field's response): 14 s on 16 vCPUs (AMD EPYC).", "Our DFT code, RPA@r²SCAN dielectric matrix at one q-point with its ground state (8 atoms, 2 k-points, 676 empty bands, 150 eV screening cutoff): 8 s on 16 vCPUs (AMD EPYC).", "Our DFT code, DD-RSH-CAM single point (8 atoms, 54 k-points): 26 s on 16 vCPUs (AMD EPYC).", "Our DFT code, DD-RSH-CAM's screened stand-in single point with band energies (8 atoms, 54 k-points, bands at 1 k-point): 34 s on 16 vCPUs (AMD EPYC).", "Our DFT code, r²SCAN single point (8 atoms, 54 k-points): 5 s on 4 vCPUs (AMD EPYC).", "Our DFT code, HSE06 single point with band energies (8 atoms, 54 k-points, bands at 1 k-point): 27 s on 16 vCPUs (AMD EPYC).", "Our DFT code, r²SCAN single point with band energies (8 atoms, 128 k-points, bands at 4 k-points): 7 s on 4 vCPUs (AMD EPYC).", "Our DFT code, r²SCAN DFPT Γ-point phonons, permittivity and Born charges with their ground state (8 atoms, 96 k-points, further k-points of its own for the field's response): 20 s on 16 vCPUs (AMD EPYC).", "pydefect, finite-size charge corrections, 24 runs: 2 to 4 s each on 4 vCPUs (AMD EPYC), summing to 54 s.", "Its runs, timed or not, include those on the perfect crystal, and the semilocal search for the defect's structures."]}}